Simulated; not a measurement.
{"formula": "Ni3O4", "space_group": "Cmmm", "property": "barrier to an ion's migration", "of": {"ion": "O", "charge": -2, "mechanism": "vacancy", "path": "the easiest"}, "method": {"name": "r²SCAN+U (U = 2.4 eV on Ni) in a supercell, on paths from nudged elastic bands in the learned potential PET-OMat", "program": "The DFT code, with UPET 0.3.1 and ASE 3.30 for the paths", "known_error": "For doubly charged ions in magnets we have compared only two barriers with measurements, and r²SCAN+U was within the measured range for Co in CoO, and 0.4 eV above it for Ni in NiO, where half of that came from a saddle that ended in a higher electronic state."}, "notes": ["The search ran in the learned potential PET-OMat, in a supercell of 56 atoms that repeats every 8.2 Å, with the crystal's lattice held. The vacancy is made by removing O²⁻, against a uniform background charge.", "The remaining notes are on the crystal's structure and ground state.", "In our tests on oxides of divalent Mn or Ni, the gap in r²SCAN with a U was mostly too narrow, by up to 1.8 eV.", "r²SCAN+U can choose the wrong magnetic order, or give one to a crystal that really has none."], "structure": {"cell": {"a": 5.943, "b": 8.2, "c": 2.847}, "sites": [["Ni", "2a", 0, 0, 0], ["Ni", "4f", 0.25, 0.25, 0.5], ["O", "4h", 0.2067, 0, 0.5], ["O", "4i", 0, 0.2271, 0]], "relaxed_in": "r²SCAN+U (U = 2.4 eV on Ni)", "starting_structure": "a calculated one from the Materials Project"}, "values": {"barrier_eV": null}, "ground_state": {"method": "r²SCAN+U", "program": "dft", "energy_above_hull_meV_per_atom": 10, "magnetic_order": "antiferromagnetic"}, "notes_on_the_results": {"notes": ["No barrier is given, since with the charge of O as a simple ion, the vacancy's supercell has an empty level that is no higher than the top of the crystal's valence band, so the vacancy wouldn't keep that charge in r²SCAN+U.", "As the potential relaxes it, without DFT, the vacancy is lowest at O1. It is 0.94 eV higher at O2.", "Energies are counted from the vacancy's lowest form, and the potential's values, with the same correction for the cell's size, are in brackets. Those values and all of the potential's other figures below come from structures that the potential relaxed and DFT didn't. The vacancy's hop calculated in r²SCAN+U is one from O1 to O1, of 2.85 Å along c, with its saddle at 2.21 eV (1.61).", "The potential's own energies, on structures that it relaxed and DFT didn't, give 1.61 eV. Taken as they stand, DFT's give a path along c at 2.21 eV, which includes −0.07 eV for the cell's size, from structures that the potential relaxed and DFT didn't. That figure fails a check, so it may be far off, and doesn't count as a value.", "In the supercell the potential has 1.68 eV for the saddle that limits its own easiest path, and on the same structures, with no atom moved, a second potential, MACE-MPA-0, has 1.81 eV."]}, "run_times": {"this_property": ["The learned potential PET-OMat, relaxations and nudged elastic bands for a vacancy's hops, then single points of the smaller cell in MACE-MPA-0 (55 atoms, at least 9 paths, minima and saddles relaxed again with 279 atoms): 14 min on 16 vCPUs (Intel Xeon).", "The learned potential PET-OMat, finite-difference Hessian to precondition DFT's steps, 2 runs (55 atoms): 26 to 27 s each on 4 vCPUs (Intel Xeon).", "r²SCAN+U single point, 2 runs (55 atoms, 1 k-point, spin-polarised, charged cell): 21 to 30 s each on 4 vCPUs (AMD EPYC).", "r²SCAN+U single point, 4 runs (55 atoms, 1 k-point, spin-polarised, charged cell): 18 to 60 s each on 4 vCPUs, summing to 2.6 min.", "Together these used 4.1 vCPU-hours."]}}